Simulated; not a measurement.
{"formula": "La2Cl5", "space_group": "P2_1/m", "property": "refractive index and optical absorption", "method": {"name": "r²SCAN+rVV10 by independent particles, moved to HSE06's gap, without excitons, local fields, phonons or spin–orbit coupling", "program": "dft", "known_error": "We have no test on magnets, and in our tests on 54 other crystals with direct gaps over 1.2 eV, it missed the refractive index measured below the gap by 3% on average."}, "notes": ["In a magnet one shift for all transitions is crude, and those within an ion's own shell, which colour many such crystals, are missing. r²SCAN+rVV10 misplaces the f levels of La, so the transitions from or to them are unreliable.", "The onsets share the error of HSE06's gap. We have no test on such magnets, and in our tests on 44 magnetic insulators of 3d metals HSE06 missed the measured gap by 0.7 eV on average.", "The remaining notes are on the crystal's structure and ground state.", "r²SCAN+rVV10 can choose the wrong magnetic order, or give one to a crystal that really has none."], "caution": "The crystal's structure or ground state is in some doubt; see the notes after the results.", "values": {"refractive_index_at_long_wavelengths": 2.15, "electronic_permittivity": 4.63, "refractive_index_at_589_nm": 1.81, "refractive_index_at_589_nm_by_polarisation": {"at 11° from a": 1.65, "along b": 1.74, "at 13° from c": 2.03}, "birefringence_at_long_wavelengths": 0.295, "birefringence_at_589_nm": 0.385, "abbe_number": null, "onset_of_direct_absorption_at_1_per_μm_eV": 1.38, "onset_above_band_gap_eV": 0.12, "onset_of_direct_absorption_at_10_per_μm_eV": 1.7, "direct_absorption_at_589_nm_per_μm": 5.8, "efficiency_of_an_ideal_solar_cell_0.5_μm_thick_by_direct_absorption_percent": 28.7}, "structure": {"cell": {"a": 7.339, "b": 4.164, "c": 12.683, "beta": 92.62}, "sites": [["La", "2e", 0.0651, 0.25, 0.3369], ["La", "2e", 0.569, 0.25, 0.8393], ["Cl", "2e", 0.1486, 0.25, 0.5684], ["Cl", "2e", 0.3126, 0.25, 0.0128], ["Cl", "2e", 0.6795, 0.25, 0.2318], ["Cl", "2e", 0.6576, 0.25, 0.6191], ["Cl", "2e", 0.9572, 0.25, 0.8243]], "relaxed_in": "r²SCAN+rVV10", "starting_structure": "a calculated one, made by putting other elements into a structure from the Materials Project or the Crystallography Open Database and relaxing it with the learned potential PET-OMat"}, "ground_state": {"method": "r²SCAN+rVV10", "program": "dft", "energy_above_hull_meV_per_atom": 9, "magnetic_order": "antiferromagnetic", "kind_of_order_is_decided_in_this_method": false}, "notes_on_the_results": {"notes": ["Every transition is moved up by 0.40 eV, which makes the least direct gap 1.35 eV, as in HSE06. The band gap in HSE06 is 1.26 eV, and without phonons nothing is absorbed between the two.", "The transition across r²SCAN+rVV10's least direct gap is forbidden or nearly so: its Kane energy 2|p|²/m is under 0.01 eV. No transition at that point up to 3.0 eV higher has a mean Kane energy of 1 eV.", "The polarisations' onsets lie close together: their spread, from where one reaches 1 per μm to where all do, is 0.07 eV.", "Up to 8 eV, the mean ε₂, smoothed by 0.1 eV, has peaks of 3.4 at 1.9 eV and 2.3 at 3.0 eV.", "Light of 589 nm lies above the direct gap, so the index there is the real part of a complex one, which we haven't tested and which can change fast with the wavelength. The mean index doesn't rise from 656 nm to 486, where it is 2.33 and 2.12, so it has no Abbe number.", "Sunlight (AM1.5G) offers 37.2 mA/cm² above the band gap of 1.26 eV, of which a film 500 nm thick on a mirror, with no reflection at its front, absorbs 32.5 by direct transitions. With only the radiative loss of a perfect absorber with that gap, a film's efficiency would be 28.7%.", "The remaining notes are on the crystal's structure and ground state.", "The magnetic order is undecided, since the lowest states are too close to rank with confidence.", "The gap depends on the order: in r²SCAN+rVV10 and on the same k-points, another state, with a net moment of 1.0 μB per formula unit, has a gap that is 0.20 eV narrower.", "Where a spin is spread over several atoms, as here, the gap in r²SCAN+rVV10 was typically about half of HSE06's in our tests."]}, "run_times": {"this_property": ["HSE06 single point with band energies (28 atoms, 15 k-points, bands at 8 k-points, spin-polarised): 45 s on 32 vCPUs (AMD EPYC).", "r²SCAN+rVV10 single point with independent-particle optics (28 atoms, 60 k-points, 30-point k-mesh for the optics, 348 bands, k·p interpolation between the k-points, spin-polarised): 2.3 min on 16 vCPUs (AMD EPYC).", "r²SCAN+rVV10 single point with independent-particle optics (28 atoms, 60 k-points, 1 k-point for the optics, 139 empty bands, spin-polarised): 2.6 min on 16 vCPUs (Intel Xeon).", "Together these used 1.7 vCPU-hours."]}}